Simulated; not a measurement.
{"formula": "Sc4Sb3", "space_group": "C2/m", "property": "Bader charges", "method": {"name": "r²SCAN, with Bader's analysis of the density", "program": "our DFT code", "known_error": "In our tests on over 100 crystals, our DFT code's and VASP's mean charges of an element differed by 0.01 e in the median, and by about 0.3 e at most, in perchlorates, where our DFT code's match a calculation with all the electrons."}, "notes": ["Sites are numbered by element in the order of the structure's list, and are given only where an element's atoms differ by 0.05 e or more.", "A Bader charge is not an oxidation state: in a salt it's usually smaller, and in an alloy it also counts how the atoms share the space.", "Our own script averages the atoms' charges, and gives any maximum of the density on a bond between two like atoms of a non-metal or metalloid to those atoms.", "Electrons between the atoms, as in an electride, count as an atom's unless the density has a maximum there.", "The values leave out spin–orbit coupling."], "caution": "The crystal's structure or ground state is in some doubt; see the notes after the results.", "values": {"mean_charges_e": {"Sc": 1.39, "Sb": -1.85}, "charges_of_unlike_sites_e": {"Sc1": 1.56, "Sc2": 1.1, "Sc3": 1.53, "Sc4": 1.38, "Sc5": 1.31, "Sb1": -1.89, "Sb2": -2.0, "Sb3": -1.67}, "mean_basin_volumes_Å3": {"Sc": 13.6, "Sb": 40.2}}, "structure": {"cell": {"a": 15.733, "b": 4.146, "c": 10.959, "beta": 101.72}, "sites": [["Sc", "2a", 0, 0, 0], ["Sc", "2c", 0, 0, 0.5], ["Sc", "4i", 0.2221, 0, 0.1574], ["Sc", "4i", 0.3451, 0, 0.5507], ["Sc", "4i", 0.4362, 0, 0.2741], ["Sb", "4i", 0.0687, 0, 0.2725], ["Sb", "4i", 0.1845, 0, 0.6539], ["Sb", "4i", 0.365, 0, 0.0141]], "relaxed_in": "r²SCAN", "starting_structure": "a calculated one from the Open Quantum Materials Database"}, "ground_state": {"method": "r²SCAN", "program": "our DFT code", "energy_above_hull_meV_per_atom": 11, "magnetic_order": "ferromagnetic", "kind_of_order_is_decided_in_this_method": false}, "notes_on_the_results": {"notes": ["The remaining notes are on the crystal's structure and ground state.", "The magnetic order is undecided, since the lowest states are too close to rank with confidence. DFT often gives a metal weak moments that the real one lacks, so this one's may not be real."]}, "run_times": {"this_property": ["Our DFT code, r²SCAN single point with Bader charges (14 atoms, 288 k-points, spin-polarised): 4.3 min on 16 vCPUs (Intel Xeon)."]}}